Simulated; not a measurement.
{"formula": "Ag2HgSnTe2S2", "space_group": "C2", "property": "point defect", "of": {"defect": "Li on Hg's site"}, "method": {"name": "r²SCAN+rVV10 supercell at one k-point, searched from several starting structures in PBEsol, corrected for its size, and set against HSE06's band edges", "program": "VASP 6.6.1, with our DFT code for the band edges and the permittivity, and pydefect 0.10.1 for the correction", "known_error": "Twenty-four acceptors' levels were 0.26 eV from measured ones on average, and mostly too deep; formation energies were 0.5 eV off for Schottky and Frenkel pairs, nearly all in halides, and a like calculation of neutral oxygen vacancies was 0.8 eV off."}, "notes": ["Only the nearest neighbours are listed, so longer bonds may be left out.", "The remaining notes are on the crystal's structure and ground state.", "The ground state's two gaps alone don't show whether spin–orbit coupling has inverted the bands.", "r²SCAN+rVV10 puts Cu's and Ag's filled d levels too high, so such a compound's gap is typically 0.6 to 1.1 eV too narrow, and can close."], "caution": "Some of these results are doubtful; see the notes after them.", "structure": {"cell": {"a": 13.695, "b": 6.025, "c": 6.037, "beta": 115.1}, "sites": [["Ag", "4c", 0.247, 0, 0.3164], ["Hg", "2a", 0, 0.5451, 0], ["Sn", "2b", 0, 0.0584, 0.5], ["Te", "4c", 0.1405, 0.7852, 0.8666], ["S", "4c", 0.1143, 0.2687, 0.3588]], "relaxed_in": "r²SCAN+rVV10", "starting_structure": "a calculated one from the Open Quantum Materials Database"}, "values": {"host_band_gap_eV": 0.65, "stable_charges": [0, -1], "transition_levels": [{"charges": "0/-1", "above_valence_band_eV": 0.12, "below_conduction_band_eV": 0.53, "kind": "shallow acceptor"}], "formation_energy_with_fermi_level_at_valence_band_top_eV": {"0": 0.69, "-1": 0.81}, "formation_energy_with_fermi_level_in_mid_gap_eV": 0.49, "growth_for_these_energies": {"favours_the_defect": "most", "chemical_potentials_from_elements_at_0_K_eV": {"Li": -2.21, "Hg": -0.32}, "in_equilibrium_with": ["the phases into which the crystal would decompose, in its place", "elemental Te", "solid Ag₂Te from the Materials Project", "solid HgTe from the Materials Project", "solid SnS₂ from the Materials Project", "solid AgSnTe₂ (structure by analogy)", "solid Li₂SnS₃ from the Materials Project"]}}, "ground_state": {"method": "r²SCAN+rVV10", "program": "our DFT code", "energy_above_hull_meV_per_atom": 59, "magnetic_order": "none"}, "notes_on_the_results": {"notes": ["Charges from +1 to −1 were calculated, in a supercell of 48 atoms whose images lie 11.4 Å apart. There, at one mean-value k-point, away from Γ, VASP relaxed ten defect structures with PBEsol, and then, with r²SCAN+rVV10, the best at each charge that the defect held. A relaxation stops, often at its first step in the second functional, once it is predicted to gain under 4 meV more in the first or 8 meV in the second, and that gain is counted. One that runs out of steps may have up to 50 meV left. The size correction (after Kumagai and Oba) uses a static permittivity of 13.5 to 17.2 by axis, from our DFT code's perturbation theory with r²SCAN. That functional gives this crystal a direct gap of only 0.26 eV, so the permittivity is a rough one, from a coarse k-mesh that avoids the points of high symmetry.", "Aligned by the mean electrostatic potential, HSE06's valence-band top lies 0.30 eV below r²SCAN+rVV10's, and its conduction-band bottom 0.14 eV above r²SCAN+rVV10's, whose gap is 0.21 eV with the supercell's settings. These values leave out spin–orbit coupling, which narrows the ground state's gap by 0.07 eV. Unless it is said below, a deep level stays put while those edges move, so its depth changes by that edge's shift.", "The level (0/−1) is shallow: no deeper state of its hole was found by a search that began in PBEsol, and a hydrogen-like model with a calculated band mass of 2 free-electron masses binds it by roughly 0.12 eV.", "At a charge of −1, it has 2 S at 2.47 Å and 2 Te at 2.79 Å, where Hg had 2 S at 2.65 Å and 2 Te at 2.79 Å, and lies 0.3 Å off the site.", "These energies put the crystal 59 meV per atom above its competing phases of other formulas, so it is taken as level with them, which narrows the chemical potentials' range or fixes them.", "With the Fermi level at the valence-band top, the formation energy is 2.06 eV at a charge of +1. By these runs that charge is never stable, and in a larger cell the defect may not keep it.", "No growth is in equilibrium with so unstable a crystal. Its own atoms' chemical potentials are on average 0.06 eV higher than those that are used, and one element's may be many times that, which would shift the formation energies, but not the levels."]}, "run_times": {"this_property": ["Our DFT code, r²SCAN single point, 2 runs (8 atoms): 6 s (48 k-points) and 18 s (200 k-points) on 4 vCPUs (AMD EPYC).", "Our DFT code, r²SCAN single point with band energies (8 atoms, 96 k-points, bands at 194 k-points): 19 s on 16 vCPUs (AMD EPYC).", "Our DFT code, r²SCAN single point with band energies, 3 runs (8 atoms, 96 k-points): from 13 s (bands at 6 k-points) to 19 s (bands at 16 k-points) on 4 vCPUs (AMD EPYC), summing to 48 s.", "Our DFT code, HSE06 single point with band energies, 2 runs (8 atoms, 75 k-points): 2.7 min (bands at 5 k-points) and 2.9 min (bands at 2 k-points) on 16 vCPUs.", "Our DFT code, HSE06 single point (8 atoms, 75 k-points): 60 s on 16 vCPUs (AMD EPYC).", "Our DFT code, r²SCAN single point with band energies (8 atoms, 75 k-points, bands at 4 k-points): 10 s on 4 vCPUs (AMD EPYC 9R45).", "Our DFT code, r²SCAN DFPT permittivity and Born charges with their ground state (8 atoms, 48 k-points): 8.1 min on 4 vCPUs (Intel Xeon 6975P-C).", "Our DFT code, r²SCAN DFPT Γ-point phonons with their ground state (8 atoms, 48 k-points): 46 min on 4 vCPUs (AMD EPYC).", "pydefect, finite-size charge corrections, 9 runs: 1 to 3 s each on 4 vCPUs, summing to 14 s.", "Its runs, timed or not, include those on the perfect crystal, and any on an element, but not those behind its hull of competing phases."]}}